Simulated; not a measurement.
{"formula": "La3B2N4", "space_group": "Immm", "property": "relaxed structure and formation energy", "method": {"name": "r²SCAN", "program": "dft", "known_error": "On compounds other than oxides and halides in our tests, it missed measured formation enthalpies by 0.06 eV per atom and volumes by 1.6% on average. Its competing phases and elements may have used any of our builds. Put on one zero, their energies agreed within 0.13 meV per atom in nine of ten, but about one magnetic run in fifty ended in another state."}, "notes": ["A learned potential took the relaxation's first steps, and DFT finished it. No distortion of lower symmetry was looked for, except any that an order of spins or orbitals brings, so the crystal may be unstable against one.", "The hull is built from a list of measured and predicted phases of these elements, in the same method. Most of those were relaxed by a learned potential and then loosely by DFT, which in a few left the potential's cell as it was.", "The states at the Fermi level are averaged over about 0.1 eV.", "A label such as La1 counts that element's sites, in the structure's order.", "The formation energy is relative to double hcp La, α-rhombohedral B and N₂ molecules.", "Our list of phases has no other structure of this formula, so none was compared."], "values": {"formation_energy_eV_per_atom": -1.514, "energy_above_hull_meV_per_atom": 0, "cohesive_energy_eV_per_atom": 6.33, "band_gap_eV": 0.0, "states_at_fermi_level_per_eV_per_atom": 0.12, "unenhanced_sommerfeld_coefficient_mJ_per_K2_per_mol_of_atoms": 0.27, "density_g_per_cm3": 6.4, "volume_Å3_per_atom": 14.25, "magnetic_order": "none", "dimensions_of_bonding": 3, "is_polar": false, "nearest_neighbours_Å": {"B–N": 1.48, "La–N": 2.55}, "neighbours": {"La1": "8 N at 2.73 Å, 4 B at 2.93 Å and 10 La (2 at 3.63, 4 at 3.76 and 4 at 3.90 Å)", "La2": "6 N (2 at 2.55 and 4 at 2.61 Å), 4 B at 3.00 Å and 10 La at 3.63 to 3.90 Å", "B": "2 N at 1.48 Å (122° apart) and 1 B at 1.82 Å", "N": "1 B at 1.48 Å and 5 La (1 at 2.55, 2 at 2.61 and 2 at 2.73 Å)"}, "lowest_mixture_of_other_formulas": [{"formula": "La4B2N5", "space_group": "C2/m", "share_of_atoms": 0.772, "formation_energy_eV_per_atom": -1.528, "structure_is_from": "the Materials Project"}, {"formula": "LaBN2", "space_group": "P-1", "share_of_atoms": 0.187, "formation_energy_eV_per_atom": -1.564, "structure_is_from": "the Materials Project"}, {"formula": "LaB6", "space_group": "Pm-3m", "share_of_atoms": 0.041, "formation_energy_eV_per_atom": -0.628, "structure_is_from": "the Materials Project"}], "energy_above_that_mixture_meV_per_atom": -17}, "measured": ["Measured: density 6.43 g/cm³ (orthorhombic, single crystal, calculated from X-ray cell, X-ray diffraction)."], "structure": {"cell": {"a": 3.632, "b": 6.418, "c": 11.003}, "sites": [["La", "2a", 0, 0, 0], ["La", "4j", 0.5, 0, 0.2993], ["B", "4h", 0, 0.1417, 0.5], ["N", "8l", 0, 0.2542, 0.3829]], "relaxed_in": "r²SCAN", "before_relaxation": {"source": "a calculated one from the Materials Project", "space_group": "Immm", "cell": {"a": 3.629, "b": 6.413, "c": 11}, "sites": [["La", "2a", 0, 0, 0], ["La", "4j", 0.5, 0, 0.2992], ["B", "4h", 0, 0.1417, 0.5], ["N", "8l", 0, 0.2544, 0.3827]]}}, "notes_on_the_results": {"notes": ["Through its 8 N, La1 shares faces with 2 La, edges with 8 La, and corners with 8 La. Through its 6 N, La2 shares edges with 10 La, and corners with 4 La (La–N–La 172°). That count leaves out B.", "The relaxed crystal is itself among the listed phases, one from the Materials Project, and the Materials Project or the COD lists a sample in its space group.", "No lower state came from starting with parallel spins."]}, "run_times": {"relaxation_and_ground_state": ["r²SCAN single point, 5 runs (9 atoms): from 7 s (80 k-points, spin-polarised) to 14 s (240 k-points, spin-polarised, light settings) on 4 vCPUs, summing to 46 s.", "r²SCAN relaxation (9 atoms, 300 k-points, 5 steps): 12 s on 4 vCPUs (Intel Xeon Platinum 8488C).", "r²SCAN single point with band energies (9 atoms, 432 k-points, bands at 281 k-points): 20 s on 4 vCPUs (Intel Xeon 6975P-C).", "Together these used 5.2 vCPU-minutes."]}}